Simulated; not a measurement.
{"property": "capture of carriers at a defect's level", "host": "β-Si₃N₄", "formula": "Si3N4", "space_group": "P6_3/m", "defect": "a vacancy of Si", "symbol": "v_Si", "level": "(-3/-4)", "series": ["Capture at the levels of v_Si in β-Si₃N₄", "Capture at the (-3/-4) level of v_Si in β-Si₃N₄, alone and with a neighbouring defect", "Capture at the (-3/-4) level of defects on a site of Si in β-Si₃N₄", "Capture at the (-3/-4) level of a vacancy on a cation's site, in several hosts"], "method": "Every value is calculated by DFT, and not measured, in our plane-wave PAW DFT code. Each is under its method's name: the screened hybrid HSE06; DD-r²SCAN, which is r²SCAN with a share of 1/ε∞ = 0.248 of unscreened exact exchange; the middle-range hybrid HISS; or plain r²SCAN, whose gap is too narrow. The cell has 168 sites, on r²SCAN's lattice, with one mean-value k-point and smooth cutoffs centred on 480 eV (HSE06 and HISS) and 510 eV (DD-r²SCAN and r²SCAN). Each charge's start came from a search of many sites, shapes and spins in r²SCAN and HSE06, on an earlier build. HSE06 relaxed those starts. To find two states that a downhill path joins, one charge's structure is then given the other charge and relaxed. Each method relaxed both states at those spins, and followed each along the line through the minima, with closed shells kept unpolarised. Lower electronic states were searched for at both minima's structures, and not at the other points. The points take a looser SCF tolerance than the default, which moved a test's energy by under 0.2 meV. Where the carrier leaves its orbital on the defect, the difference of the two curves is extended as a straight line. Levels have Kumagai and Oba's correction (Phys. Rev. B 89, 195205), and count from that method's own band edges. The ions beyond the cell are added, as a second vibration that a point charge displaces, to the relaxation energies, Huang–Rhys factors, light, barriers and cross-sections. Cross-sections follow Alkauskas, Yan and Van de Walle (Phys. Rev. B 90, 075202), on each method's anharmonic curves. All take HSE06's electron–phonon coupling with the bands within 26 meV of the edge, uncorrected for the cell's charge, and a point charge's Sommerfeld factor at HSE06's harmonic mean mass. That analysis is by our own code. There is no spin–orbit coupling, dispersion term, vibrational entropy or narrowing of the gap by vibrations.", "lab_check": {"result": "This kind missed most of the marks that were set before it was compared with measurements. Only its levels passed. The figures are HSE06's, mostly for Si, Ge and GaN, and no gate oxide or silicon nitride was checked.", "levels": "Passed in HSE06 and DD-r²SCAN, and missed in the other two. 55 of 57 were found, and missed by 0.13 eV on average (10% of the gap), and by up to 0.67. DD-r²SCAN's missed by 0.13, HISS's by 0.18 and r²SCAN's by 0.28. Differences within a host missed by 0.14 eV, which is 90% of their mean size, though those over 0.2 eV had the right sign in 93% of pairs. The only three in oxides (Ga₂O₃ and ZnO) were all about 0.4 eV too shallow (34 to 71% of their depth). HSE06's gaps of GaN and AlN are 8% too narrow, and the other hybrids' 5 to 16% too wide. Oxides' gaps may be further off.", "relaxation_energies": "Missed. 20 were too large by 0.17 eV on average (53% of the measured mean), as an offset and not a factor, and the other hybrids' were larger still. In GaN about 0.07 eV of that comes from how the measured ones are defined. Changes within a host were good to 28%, and those over 0.1 eV had the right sign in 96% of pairs. Ten phonon energies were 37% too low, largely as they leave out the ions beyond the cell.", "light": "Missed. All 16 energies were too low, by 0.45 eV on average (17%; DD-r²SCAN's missed by 12% and HISS's by 11%) and by up to 1.3 in ZnO, though changes over 0.2 eV within a host all had the right sign. Ten widths in GaN were within 11% on average, but their order was unreliable.", "cross_sections": "Missed badly. 30 of 44 got a value. The 16 that release under three times their relaxation energy were off by a median factor of 10, and by up to 10⁵. The other 14 were off by a median factor of about 6,000, and by up to 10¹⁰ or more, nearly all too low, as were all 7 at attractive centres.", "barriers": "Missed. The cross-sections' own had a value for only 11, which missed by 0.02 eV on average, or as much as their size. Of the 16 classical barriers on the curves, 8 were under 0.1 eV, and the rest were 0.12 to 2.3 eV. So a high barrier or a small cross-section here doesn't show that the real capture is slow."}, "known_error": "A random sample, of 69 levels of 25 defects, was repeated in HSE06 in a cell about twice as large, at one k-point. In gaps over 2 eV the levels moved by 0.3% of the gap on average, the relaxation energies by 1.5% of their mean and the barriers by 5% of theirs. In narrower gaps those were 1.3%, 7% and 27%, the last mostly in a few cases. Cross-sections typically moved under twofold, but at worst by over 10⁵ (in Ge). By the later, fuller set of those repeats, about one in nine distances between the minima, and one in seven Huang–Rhys factors, moved by 10% or more. Searching 26 crossings in all coordinates changed their barriers by about 20% of their mean, and lowered 5 by over 0.1 eV. In a small cell, VASP's HSE06 repeated 172 sums of the two relaxation energies to 0.3% of their mean in the wider gaps, and to 0.5% in the narrower. In one more it ended in another electronic state, and was 55% higher. A barrier that rests on an extended curve is rough. Searching 61 defects again, with three times the random moves, found a lower state at 7 of their 183 stable charges (4%).", "definitions": "Q is the mass-weighted distance along the straight line from the higher charge's minimum (x = 0) to the lower's (x = 1). A charge's relaxation energy is its energy at the other's structure above its own minimum. Its phonon energy is from the cell's curvature along Q about that minimum, and its Huang–Rhys factor counts the phonons in its relaxation. A barrier on the curves is the least classical energy at which the two states meet, with the carrier at its band's edge. Tunnelling or a crossing off the line can make a real activation energy far lower, and a repulsive centre's field adds to it. Marcus's is (released − λ)²/4λ, for the mean relaxation energy λ, where the two are within twofold. A capture is inverted if it releases more than the final charge's relaxation energy. Light's energies are vertical ones, between the level and that band's edge. They're given where they lie in the gap and both charges keep the carrier on the defect, and don't show that it glows. A width is at half height, for a Gaussian. It takes one vibration along the line for all those in the cell, and so is narrower than they would give wherever soft and stiff ones both take part. A cross-section is for direct capture by many phonons alone, into one final structure, and is the coefficient over √(3kT/m), with the density-of-states mass. It leaves out capture through excited or hydrogen-like states, other vibrations, Auger capture and light, so a real one can be far larger. The carrier is taken to be in its band, though many oxides trap holes by themselves. A host's atom between the sites, with an empty site beside it, has sometimes just swung aside by about 1 Å, with its bonds whole. A small v is a vacancy.", "notes_with_values_in_HSE06_unless_they_name_another_method": ["Some of these results are doubtful; see the notes after them."], "band_gap_eV": {"HSE06": 5.77, "DD-r²SCAN": 6.95, "HISS": 6.62, "r²SCAN": 4.99}, "level_above_valence_band_eV": {"HSE06": 3.36, "DD-r²SCAN": 3.97, "HISS": 3.88, "r²SCAN": 2.82}, "distance_between_the_minima_u½Å": {"HSE06": 1.25, "DD-r²SCAN": 1.19, "HISS": 1.19, "r²SCAN": 1.14}, "longest_move_of_an_atom_Å": {"HSE06": 0.14, "DD-r²SCAN": 0.14, "HISS": 0.14, "r²SCAN": 0.12}, "part_of_each_relaxation_energy_from_ions_beyond_the_cell_eV": 0.21, "states": [{"charge": -3, "net_spin_μB": 1, "structure_in_HSE06": "One Si lies between the sites, with 4 N at 1.65 to 1.78 Å. A 4-fold site of Si is empty, 2.21 Å from the Si. The two empty sites are 3.00 Å apart.", "relaxation_energy_eV": {"HSE06": 0.78, "DD-r²SCAN": 0.86, "HISS": 0.9, "r²SCAN": 0.66}, "phonon_energy_meV": {"HSE06": 56, "DD-r²SCAN": 62, "HISS": 64, "r²SCAN": 56}, "Huang_Rhys_factor": {"HSE06": 12.0, "DD-r²SCAN": 12.0, "HISS": 13.0, "r²SCAN": 9.8}}, {"charge": -4, "net_spin_μB": 0, "structure_in_HSE06": "One Si lies between the sites, with 4 N at 1.58 to 1.81 Å. A 4-fold site of Si is empty, 1.07 Å from the Si. A 4-fold site of Si is empty, 2.13 Å from the Si. The two empty sites are 3.00 Å apart.", "relaxation_energy_eV": {"HSE06": 0.88, "DD-r²SCAN": 0.93, "HISS": 0.97, "r²SCAN": 0.79}, "phonon_energy_meV": {"HSE06": 60, "DD-r²SCAN": 67, "HISS": 69, "r²SCAN": 62}, "Huang_Rhys_factor": {"HSE06": 13.0, "DD-r²SCAN": 12.0, "HISS": 13.0, "r²SCAN": 11.0}}], "electron_capture": {"reaction": "v_Si(-3) + e⁻ → v_Si(-4)", "centre": "repulsive", "energy_released_eV": {"HSE06": 2.41, "DD-r²SCAN": 2.98, "HISS": 2.75, "r²SCAN": 2.17}, "Marcus's_barrier_eV": {"HSE06": 0.76, "DD-r²SCAN": 1.22, "HISS": 0.88, "r²SCAN": 0.72}, "emitted_light_eV": {"HSE06": 1.53, "DD-r²SCAN": 2.05, "HISS": 1.78, "r²SCAN": 1.38}, "its_width_at_0_K_eV": {"HSE06": 0.62, "DD-r²SCAN": 0.65, "HISS": 0.66, "r²SCAN": 0.6}, "absorbed_light_that_frees_the_carrier_eV": {"HSE06": 3.18, "DD-r²SCAN": 3.84, "HISS": 3.65, "r²SCAN": 2.84}, "doubts_on_the_cross_section": "A point charge overstates the repulsion of so heavy or weakly screened a carrier.", "direct_multiphonon_cross_section_at_300_K_cm²": {"HSE06": "under 1e-24", "DD-r²SCAN": "under 1e-24", "HISS": "under 1e-24", "r²SCAN": "under 1e-24"}, "in_HSE06": {"coupling_eV_per_u½Å": 0.01, "coupling_taken_at": "v_Si(-4)", "Sommerfeld_factor_at_300_K": 1.1e-07}}, "hole_capture": {"reaction": "v_Si(-4) + h⁺ → v_Si(-3)", "centre": "attractive", "energy_released_eV": {"HSE06": 3.36, "DD-r²SCAN": 3.97, "HISS": 3.88, "r²SCAN": 2.82}, "barrier_rests_on_an_extended_curve_in": "HSE06, DD-r²SCAN and HISS", "barrier_on_the_curves_eV": {"HSE06": "over 2.5", "DD-r²SCAN": "over 2.5", "HISS": "over 2.5", "r²SCAN": "not found, as too few points count"}, "Marcus's_barrier_eV": {"HSE06": 1.94, "DD-r²SCAN": "over 2.5", "HISS": 2.31, "r²SCAN": 1.5}, "emitted_light_eV": {"HSE06": 2.58, "DD-r²SCAN": 3.11, "HISS": 2.97, "r²SCAN": 2.15}, "its_width_at_0_K_eV": {"HSE06": 0.55, "DD-r²SCAN": 0.59, "HISS": 0.62, "r²SCAN": 0.51}, "absorbed_light_that_frees_the_carrier_eV": {"HSE06": 4.24, "DD-r²SCAN": 4.9, "HISS": 4.85, "r²SCAN": 3.6}, "doubts_on_the_cross_section": "In HSE06 the capture releases over three times its relaxation energy, where one vibration gives far too little, and other routes usually take over. An attractive centre often captures much faster through its hydrogen-like states.", "direct_multiphonon_cross_section_at_300_K_cm²": {"HSE06": "under 1e-24", "DD-r²SCAN": "under 1e-24", "HISS": "under 1e-24"}, "in_HSE06": {"coupling_eV_per_u½Å": 0.014, "coupling_taken_at": "v_Si(-3)", "Sommerfeld_factor_at_300_K": 82.0}}, "agreement_between_methods": {"the_level_lies": {"in the gap's upper half": "HSE06, DD-r²SCAN, HISS and r²SCAN"}, "the_lower_barrier_on_the_curves_is": {"the electron's": "HSE06, DD-r²SCAN and HISS"}, "the_electron's_capture_is": {"inverted": "HSE06, DD-r²SCAN, HISS and r²SCAN"}, "the_hole's_capture_is": {"inverted": "HSE06, DD-r²SCAN, HISS and r²SCAN"}, "range_of_λ_among_the_hybrids_as_percent_of_its_mean": 12}, "atoms_in_HSE06": {"orbital_that_takes_the_carrier": "By Löwdin's projections at x = 0.5 and one k-point, which can make like atoms differ, it has 64% on N1 (mostly p) and 13% on N2 (mostly p), and 1% on the half of the atoms that is furthest from the defect.", "bonds_and_near_distances_that_change_most_Å_from_-3_to_-4": ["N1–N2 2.640 → 2.879", "Si4–N1 1.664 → 1.588", "Si1–N1 1.647 → 1.579", "N7–N6 3.169 → 3.224", "N2–N4 2.979 → 3.022", "Si4–N8 1.731 → 1.770", "Si2–N2 1.658 → 1.624", "N2–Si3 1.658 → 1.625", "Si4–N9 1.744 → 1.777"], "columns": "atom | place at x = 0, in Å from the defect's middle | move to x = 1, in Å | moments at x = 0 and 1, in μB | Bader charges likewise", "nearest_atoms": ["Si1 | -0.20 -0.54 0.00 | 0.03 0.08 0.00 | 0.04 0.00 | 3.19 3.18", "N2 | 2.30 -1.79 0.00 | 0.03 -0.14 0.00 | 0.13 0.00 | -2.22 -2.32", "N3 | -0.28 -1.51 1.47 | -0.01 0.02 -0.01 | 0.00 0.00 | -2.39 -2.39", "N4 | -0.28 -1.51 -1.47 | -0.01 0.02 0.00 | 0.00 0.00 | -2.39 -2.39", "N5 | -1.77 0.29 0.00 | -0.04 0.01 0.00 | 0.01 0.00 | -2.37 -2.38", "N6 | -0.42 2.67 -1.58 | -0.04 0.03 -0.03 | 0.02 0.00 | -2.30 -2.31", "N7 | -0.42 2.67 1.59 | -0.04 0.03 0.03 | 0.02 0.00 | -2.30 -2.31", "Si2 | 3.08 -2.24 1.40 | 0.01 -0.04 0.00 | 0.01 0.00 | 3.18 3.18", "Si3 | 3.08 -2.24 -1.40 | 0.01 -0.04 0.01 | 0.01 0.00 | 3.18 3.18", "Si4 | 2.53 1.30 0.00 | -0.09 -0.03 0.00 | 0.04 0.00 | 3.20 3.19", "N8 | 2.36 3.02 0.00 | 0.03 0.01 0.00 | 0.01 0.00 | -2.39 -2.39", "N9 | 3.37 0.88 -1.47 | -0.01 0.00 0.00 | 0.00 0.00 | -2.40 -2.40"]}, "curves_in_HSE06": {"columns": "x | Q in u½Å | the cell's energy in eV above its own minimum, of v_Si(-3) | of v_Si(-4). Brackets mark a point that the curve leaves out, as one charge's electrons are changing their state there or before it, and a dash one that wasn't obtained.", "points": ["-2.10 | -2.63 | 2.594 | 6.010", "-1.54 | -1.92 | 1.398 | 4.137", "-1.01 | -1.26 | 0.600 | 2.635", "-0.49 | -0.61 | 0.142 | 1.473", "0.00 | 0.00 | 0.000 | 0.672", "0.25 | 0.31 | 0.037 | 0.380", "0.50 | 0.63 | 0.146 | 0.169", "0.75 | 0.94 | 0.325 | 0.043", "1.00 | 1.25 | 0.571 | 0.000", "1.45 | 1.82 | 1.163 | 0.142", "1.93 | 2.42 | (1.882) | 0.601", "2.42 | 3.03 | – | 1.400", "2.94 | 3.68 | – | 2.598"]}, "host_crystal": {"primitive_cell_Å": ["0.0000 0.0000 -2.9061", "3.8027 -6.5865 0.0000", "-7.6055 0.0000 0.0000"], "supercell_matrix": [[0, 2, 1], [0, 1, -1], [-4, -1, 0]], "nearest_image_Å": 13.2, "means_over_directions_in_r²SCAN": {"optical_permittivity": 4.02, "static_permittivity": 7.75, "mean_longitudinal_optical_phonon_meV": 130}, "masses_of_one_band_and_valley_in_HSE06": {"electron": {"density_of_states": 0.71, "harmonic_mean": 0.47}, "hole": {"density_of_states": 1.0, "harmonic_mean": 0.96}}}, "notes_on_the_results": {"notes_with_values_in_HSE06_unless_they_name_another_method": ["In HSE06, DD-r²SCAN, HISS and r²SCAN the charge correction of v_Si(-4) is large or fits poorly, so the level is less sure."]}, "run_times": ["HSE06 relaxation and search for lower electronic states in our DFT code, 3 runs (167 atoms): 16 to 20 s each on one H100.", "HSE06 in our DFT code: both charges' relaxations, the points of both curves, and the searches for lower electronic states (167 atoms): 117 s on one H100.", "HSE06 relaxation of the perfect supercell, and band edges in the primitive cell, in our DFT code (168 atoms): 27 s on one H200.", "HSE06 electron–phonon couplings with the band edges in our DFT code (167 atoms): 107 s on one H100.", "DD-r²SCAN in our DFT code: both charges' relaxations, the points of both curves, and the searches for lower electronic states (167 atoms): 142 s on one H100.", "DD-r²SCAN relaxation of the perfect supercell, and band edges in the primitive cell, in our DFT code (168 atoms): 17 s on one H200.", "HISS in our DFT code: both charges' relaxations, the points of both curves, and the searches for lower electronic states (167 atoms): 148 s on one H100.", "HISS relaxation of the perfect supercell, and band edges in the primitive cell, in our DFT code (168 atoms): 37 s on one H200.", "r²SCAN in our DFT code: both charges' relaxations, the points of both curves, and the searches for lower electronic states (167 atoms): 1,110 s on 32 vCPUs (Intel Xeon).", "r²SCAN relaxation of the perfect supercell, and band edges in the primitive cell, in our DFT code (168 atoms): 12 s on 32 vCPUs (AMD EPYC)."]}